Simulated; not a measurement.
{"formula": "Ag5Te3", "space_group": "I4/mcm", "property": "optical response and colour of a metal", "method": {"name": "r²SCAN+rVV10", "program": "dft", "known_error": "In our tests on 21 metals, its reflectance near 633 nm missed the measured one by 4 percentage points in the median, but by 19 to 28 in copper, TiN and AuAl₂, and in an earlier test by 38 in VN."}, "notes": ["The spectrum is that of independent particles, without local fields or spin–orbit coupling. The free electrons' damping isn't calculated, but taken as 0.1 eV. The transitions between bands are smeared by 0.1 eV, and their lifetimes, which would smooth peaks and dips, are left out.", "A reflectance is a flat surface's at normal incidence, and the colour is that of its mirror reflection in daylight. They and ε are means over polarisations. The film is free-standing and has that mean ε, and the sunlight is AM1.5G. The sphere is far smaller than the wavelength, and a value for a range is a mean over photon energy.", "r²SCAN+rVV10 puts the filled d bands of Ag too high, so any transitions from them begin too low, in a true metal by some tenths of an eV.", "The lowest plasmon is taken as the first energy at which ε₁ rises through zero with an ε₂ under 2, or under 5 if that zero is sharp. The strongest peak of energy loss can lie far higher."], "structure": {"cell": {"a": 10.612, "c": 6.923}, "sites": [["Ag", "4d", 0, 0.5, 0], ["Ag", "16j", 0.2738, 0, 0.25], ["Te", "4a", 0, 0, 0.25], ["Te", "8h", 0.1944, 0.6944, 0]], "relaxed_in": "r²SCAN+rVV10", "starting_structure": "a calculated one from the Alexandria database"}, "values": {"unscreened_plasma_energy_of_free_electrons_eV": 2.97, "least_unscreened_plasma_energy_over_polarisations_eV": 2.43, "polarisation_of_plasmon_and_onset": "along c", "lowest_plasmon_eV": 1.16, "interband_onset_eV": null, "width_of_clear_window_above_plasmon_eV": 0.0, "reflectance_percent": {"450 nm": 43, "550 nm": 43, "633 nm": 41, "650 nm": 41}, "permittivity_at_633_nm": {"ε1": 16, "ε2": 11}, "interband_ε2": {"0.5 eV": 3.9, "0.75 eV": 1.8, "1 eV": 1.3, "1.25 eV": 1.5, "1.5 eV": 3.8, "2 eV": 11, "3 eV": 16, "5 eV": 6.2}, "colour_CIELAB": {"L*": 71, "a*": -1, "b*": -1, "C*": 1}, "sunlight_absorbed_by_an_opaque_piece_percent": 61, "daylight_through_a_10_nm_film_percent": 29, "width_of_hyperbolic_range_eV": 0.33, "absorption_of_a_small_sphere_in_water_um2_per_um3": {"400 to 700 nm": 9.5, "700 to 1350 nm": 4.9}, "mean_interband_ε2_from_800_to_2500_nm": 2.1}, "ground_state": {"method": "r²SCAN+rVV10", "program": "dft", "energy_above_hull_meV_per_atom": 64, "magnetic_order": "none"}, "notes_on_the_results": {"notes": ["The free electrons' plasma energy is 2.97 eV (2.4 across c and 3.8 along c). The plasmon is given for light polarised along c, where the crystal conducts best. With the transitions between bands, the lowest plasmon lies at 1.16 eV, where that polarisation's ε₁ rises through zero and ε₂, with the free electrons' part, is 2.0. With such a loss a zero counts only if its width is under a fifth of its energy, and this one's width is 0.13 eV, which depends on the assumed damping. By axis, the lowest plasmons are: none under 8 eV (a zero at 0.66 eV is too damped) across c and 1.16 eV along c.", "Up to 8 eV, the mean ε₂ of the transitions between bands has a local peak of 16 at 3.0 eV. For light polarised along c, the ε₂ of the transitions between bands is already over 1 at 0.3 eV, the lowest energy that is looked at, so no onset is given. It is over 1 at the plasmon, so no clear window, in which it would stay under 1, opens there.", "At 633 nm, depending on the polarisation, it reflects 43% across c and 37% along c, a contrast of 6 points.", "Between 0.5 and 5 eV, a small sphere of it in water absorbs with its most prominent peak at 1.06 eV, where its cross-section for each volume is 17 μm² per μm³ and ε is −3.1 + 2.3i for the polarisation that absorbs most. By 5 eV that cross-section has risen further, to 75. The sphere's plasmon needs ε₁ near −3.5 and a small ε₂.", "From 0.75 eV to 1.08 eV the crystal is hyperbolic: ε₁ is negative for one polarisation and positive for another, and in both larger in size than ε₂. The loss matters least at 0.88 eV, where ε is 6.4 + 2.1i across c and −11 + 3.7i along c. Its lower end is set by the positive ε₁, and just beyond it ε is 2.8 + 3.1i across c. Its upper end is set by the negative ε₁, and just beyond it ε is −2.1 + 2.2i along c."]}, "run_times": {"this_property": ["r²SCAN+rVV10 single point with independent-particle optics (16 atoms, 160 k-points, 80-point k-mesh for the optics, 252 bands, k·p interpolation between the k-points): 4.3 min on 4 vCPUs (Intel Xeon)."]}}